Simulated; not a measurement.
{"formula": "HfMn6Sn6", "space_group": "P6/mmm", "property": "electric field gradients and quadrupole couplings", "method": {"name": "r²SCAN", "program": "dft", "known_error": "In our tests on 74 crystals, none a known magnet or with a U, 83 quadrupole couplings lay typically 10% from the measured ones, but small ones can be far off, and in four salts with nearly degenerate d orbitals Fe's Mössbauer splittings were mostly 1.6 to 3 times too large."}, "notes": ["The gradients are for atoms at rest. Vzz is the tensor's principal value of largest size. A coupling is the size of eQVzz/h, for the isotope's tabulated quadrupole moment Q (Stone, IAEA, INDC(NDS)-0833, 2021). A site's number counts its element's sites in the structure's order.", "Spin–orbit coupling is left out, which can move the gradients at and beside Hf and Sn. In our tests it moved some heavy elements' by next to nothing, and Bi's in Bi₂Se₃ by over half.", "The gradients are those of the magnetic state, whose order, uneven filling of the orbitals or slight distortion can give a site a gradient or an asymmetry that the structure's symmetry forbids. Where it makes a site's atoms differ, the largest is given. An NQR line leaves out the hyperfine field of that order, which would split it.", "The remaining notes are on the crystal's structure and ground state.", "r²SCAN can give a metal moments that are too large, or that the real one lacks, and can choose the wrong order.", "r²SCAN's large moments on Mn made several metals' volumes over 5% too large in our tests."], "caution": "Some of these results are doubtful; see the notes after them.", "structure": {"cell": {"a": 5.544, "c": 9.123}, "sites": [["Hf", "1a", 0, 0, 0], ["Mn", "6i", 0.5, 0, 0.2449], ["Sn", "2c", "1/3", "2/3", 0], ["Sn", "2d", "1/3", "2/3", 0.5], ["Sn", "2e", 0, 0, 0.3279]], "relaxed_in": "r²SCAN", "starting_structure": "a calculated one from the Materials Project"}, "values": {"sites": {"Hf": {"Vzz_1e21_V_per_m2": 1.96, "asymmetry": 0.0, "isotope": "177Hf", "quadrupole_coupling_size_MHz": 160, "highest_NQR_line_MHz": 34.3}, "Mn": {"Vzz_1e21_V_per_m2": -3.72, "asymmetry": 0.36, "Vzz_axis": "at right angles to c", "isotope": "55Mn", "quadrupole_coupling_size_MHz": 29.7, "highest_NQR_line_MHz": 8.69}, "Sn1": {"Vzz_1e21_V_per_m2": -10.9, "asymmetry": 0.0}, "Sn2": {"Vzz_1e21_V_per_m2": -18.1, "asymmetry": 0.0}, "Sn3": {"Vzz_1e21_V_per_m2": 1.54, "asymmetry": 0.0}}}, "ground_state": {"method": "r²SCAN", "program": "dft", "energy_above_hull_meV_per_atom": 13, "magnetic_order": "antiferromagnetic"}, "notes_on_the_results": {"notes": ["By Löwdin's projections, Mn's d orbitals hold 5.73 electrons, and dxy + dx²−y² − (dxz + dyz)/2 − dz² is −0.07, with z along the axis of Vzz. These counts move charge from anions to cations, so they compare only between sites with like neighbours, and to about 0.03 electron. A positive imbalance makes Vzz more positive, but uneven p orbitals, which aren't counted, often outweigh it.", "At Hf, Sn1, Sn2 and Sn3, a coarser mesh of k-points may change the gradient by up to a quarter, or by 0.04 × 10²¹ V/m² where it is small."]}, "run_times": {"this_property": ["r²SCAN single point with electric field gradients, 2 runs (26 atoms, spin-polarised): 66 s (192 k-points) and 95 s (300 k-points) on 16 vCPUs (AMD EPYC).", "r²SCAN single point (26 atoms, 243 k-points, spin-polarised): 93 s on 16 vCPUs (AMD EPYC).", "Together these used 68 vCPU-minutes."]}}